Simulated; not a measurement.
{"formula": "Ba4N2BrCl", "space_group": "R-3m", "property": "refractive index and optical absorption", "method": {"name": "r²SCAN+rVV10 by independent particles, moved to HSE06's gap, without excitons, local fields, phonons or spin–orbit coupling", "program": "dft", "known_error": "In our tests on 54 crystals with direct gaps over 1.2 eV, it missed the refractive index measured below the gap by 3% on average, while Abbe numbers were about a quarter too high, and absorption near the edge was often only half the measured."}, "notes": ["The onsets share the error of HSE06's gap. In our tests on 150 semiconductors to which it gave 1 to 4 eV, HSE06 missed the measured gap by 0.3 eV on average, and was up to about 1 eV too narrow in ionic ones.", "Coordinates of k are in the reciprocal axes of the conventional cell.", "The remaining notes are on the crystal's structure and ground state.", "The gap in r²SCAN+rVV10 is typically 20 to 30% too narrow, by our tests."], "caution": "Some of these results are doubtful; see the notes after them.", "values": {"refractive_index_at_long_wavelengths": 2.19, "electronic_permittivity": 4.78, "refractive_index_at_589_nm": 2.37, "refractive_index_at_589_nm_by_polarisation": {"across c": 2.37, "along c": 2.36}, "birefringence_at_long_wavelengths": 0.014, "birefringence_at_589_nm": 0.003, "abbe_number": null, "onset_of_direct_absorption_at_1_per_μm_eV": 2.36, "onset_above_band_gap_eV": 0.46, "onset_of_direct_absorption_at_10_per_μm_eV": 2.97, "direct_absorption_at_589_nm_per_μm": 0.2, "efficiency_of_an_ideal_solar_cell_0.5_μm_thick_by_direct_absorption_percent": 13.5}, "structure": {"cell": {"a": 4.092, "c": 46.367}, "sites": [["Ba", "6c", 0, 0, 0.1168], ["Ba", "6c", 0, 0, 0.3869], ["N", "6c", 0, 0, 0.2482], ["Br", "3a", 0, 0, 0], ["Cl", "3b", 0, 0, 0.5]], "relaxed_in": "r²SCAN+rVV10", "starting_structure": "a guess, made by putting other elements into another crystal's structure, and relaxing or resizing it with learned potentials"}, "ground_state": {"method": "r²SCAN+rVV10", "program": "dft", "energy_above_hull_meV_per_atom": 4, "magnetic_order": "none"}, "notes_on_the_results": {"notes": ["Every transition is moved up by 0.71 eV, which makes the least direct gap 1.90 eV, as in HSE06. That is also its band gap.", "The transition across r²SCAN+rVV10's least direct gap, at the zone-boundary point k = (0, 0.5, 1), is weak: its Kane energy 2|p|²/m is 0.01 eV, as a mean over polarisations. No transition at that point up to 3.0 eV higher has a mean Kane energy of 1 eV.", "Direct absorption that is under 1 per μm, but can still matter in a thick piece, begins at the least direct gap of 1.90 eV.", "Some polarisation reaches 1 per μm at 2.30 eV, and at 2.61 eV all of them do, a spread of 0.31 eV. By axis, it is first reached at 2.30 eV across c and 2.61 eV along c.", "Light of 589 nm lies above the direct gap, so the index there is the real part of a complex one, which we haven't tested and which can change fast with the wavelength. The mean index rises by 0.1945 from 656 to 486 nm, for an Abbe number of 7.0, which doesn't count, since the crystal absorbs at or near those wavelengths.", "Sunlight (AM1.5G) offers 16.9 mA/cm² above the band gap of 1.90 eV, of which a film 500 nm thick on a mirror, with no reflection at its front, absorbs 9.2. With only the radiative loss of a perfect absorber with that gap, a film's efficiency would be 13.5%."]}, "run_times": {"this_property": ["HSE06 single point with band energies (8 atoms, 100 k-points, bands at 1 k-point): 22 s on 16 vCPUs (Intel Xeon).", "r²SCAN+rVV10 single point with independent-particle optics (8 atoms, 100 k-points, 93 bands, k·p interpolation between the k-points): 57 s on 4 vCPUs (Intel Xeon).", "r²SCAN+rVV10 single point with independent-particle optics (8 atoms, 100 k-points, 1 k-point for the optics, 33 empty bands): 40 s on 4 vCPUs (Intel Xeon).", "Together these used 12 vCPU-minutes."]}}